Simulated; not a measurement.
{"formula": "LiN3", "space_group": "C2/m", "property": "point defect", "of": {"defect": "C on N's site", "site": ["N", "2d", 0, 0.5, 0.5]}, "method": {"name": "HSE06 supercell at one k-point, with the atoms held where r²SCAN left them after a search in PBEsol, and corrected for its size", "program": "VASP 6.6.1, with our DFT code for the band gap and the permittivities, and pydefect 0.10.1 for the correction", "known_error": "Only two deep acceptors' levels were checked, which were 0.06 and 0.13 eV deeper than measured; it binds localised holes less deeply than our study in r²SCAN, by up to 2 eV in the widest gaps."}, "notes": ["Charges from +1 to −1 were calculated, in a supercell of 72 atoms whose images lie 9.7 Å apart. There, at one mean-value k-point, away from Γ, VASP relaxed eleven defect structures with PBEsol, and then, with r²SCAN, the best at each charge that the defect held. A relaxation stops, often at its first step in the second functional, once it is predicted to gain under 4 meV more in the first or 8 meV in the second, and that gain is counted. One that runs out of steps may have up to 50 meV left. The size correction (after Kumagai and Oba) uses a static permittivity of 6.6 to 13.4 by axis. Of two sites it is on the one that is lowest at a charge of −1, by 2.81 eV in PBEsol. Its other charges were started only there, and on another site its levels may differ.", "Only the nearest neighbours are listed, so longer bonds may be left out.", "The remaining notes are on the crystal's structure and ground state.", "r²SCAN makes azides too stable beside N₂. So an azide can seem stable though the real one would release energy by giving off N₂.", "The gap in r²SCAN is typically 20 to 30% too narrow, by our tests."], "caution": "Some of these results are doubtful; see the notes after them.", "structure": {"cell": {"a": 5.541, "b": 3.296, "c": 4.849, "beta": 105.03}, "sites": [["Li", "2a", 0, 0, 0], ["N", "2d", 0, 0.5, 0.5], ["N", "4i", 0.3849, 0, 0.2605]], "relaxed_in": "r²SCAN", "starting_structure": "a calculated one from the Materials Project"}, "values": {"host_band_gap_eV": 5.02, "stable_charges": [0, -1], "further_charges_may_be_stable": true, "transition_levels": [{"charges": "0/-1", "above_valence_band_eV": 1.31, "below_conduction_band_eV": 3.71}]}, "ground_state": {"method": "r²SCAN", "program": "our DFT code", "energy_above_hull_meV_per_atom": 52, "magnetic_order": "none"}, "notes_on_the_results": {"notes": ["VASP then ran HSE06 on two of the defect's structures and on the perfect cell, with the atoms held. Those are the states that were stable in r²SCAN or might become so, and the hybrid hasn't tested any other charge. The valence-band top is the perfect cell's highest level, moved by r²SCAN's step from its k-point to the true top, and the gap of 5.0 eV is HSE06's by our DFT code.", "As the Fermi level rises through the gap, the defect's charge goes from 0 to −1. (0/−1) lies 1.31 eV above the valence-band top and 3.71 eV below the conduction-band bottom. No positive state was found to be stable in the gap (but no starting structure put a second hole into the first one's distortion).", "Counting from the valence-band top, the study from r²SCAN's energies, in the same gap, has (0/−1) at 2.34 eV. That study's energy at a charge of 0 isn't plain r²SCAN's, whose self-interaction tends to spread a carrier. The trapped hole's energy is taken from its orbital, as calculated in the same structure without that carrier.", "At a charge of −1, it has 2 N at 1.23 Å, where N had 2 N at 1.17 Å. At a charge of 0, with one unpaired electron and 75% of the atoms' spin on two N, it has 2 N at 1.23 Å, where N had 2 N at 1.17 Å.", "With self-interaction taken out, the study in r²SCAN traps a hole 2.34 eV from the valence-band top, at a charge of 0. Methods can differ by half an eV or more on such a carrier, even on one structure.", "HSE06 often makes so wide a gap too narrow, by a few tenths of an eV or, in the widest, by over 2 eV, so levels may lie further from one edge or both than is given, and one just inside the true gap may be missed."]}, "run_times": {"this_property": ["Our DFT code, r²SCAN single point (4 atoms, 196 k-points): 6 s on 4 vCPUs (Intel Xeon).", "Our DFT code, HSE06 single point with band energies (4 atoms, 147 k-points, bands at 6 k-points): 8 s on 16 vCPUs (Intel Xeon).", "Our DFT code, r²SCAN single point with band energies (4 atoms, 405 k-points, bands at 4 k-points): 9 s on 4 vCPUs (Intel Xeon).", "Our DFT code, r²SCAN DFPT Γ-point phonons, permittivity and Born charges with their ground state (4 atoms, 196 k-points, further k-points of its own for the field's response): 13 s on 4 vCPUs (AMD EPYC).", "pydefect, finite-size charge corrections, 21 runs: 2 to 6 s each on 4 vCPUs, summing to 57 s.", "Its runs, timed or not, include those on the perfect crystal, and the semilocal search for the defect's structures."]}}